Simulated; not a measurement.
{"formula": "CaMnInBr5", "space_group": "C2/c", "property": "magnetic ground state among collinear orders", "method": {"name": "r²SCAN+U+rVV10 (U = 1.7 eV on Mn)", "program": "dft", "known_error": "On oxides and halides with a U in our tests, it told rightly whether a magnet has a net moment or is an antiferromagnet in 158 of 184, missed measured ordered moments by 0.3 μB on average, and gave an order to 10 of 11 that really have none. Its competing phases and elements may have used any of our builds. Put on one zero, their energies agreed within 0.13 meV per atom in nine of ten, but about one magnetic run in fifty ended in another state."}, "notes": ["The moments are spins alone, and a site's is that within a sphere whose radius is about 0.4 of its atom's shortest bond.", "In our tests on five chlorides and bromides, the gap in r²SCAN with a U was up to 1.5 eV too narrow."], "caution": "Some of these results are doubtful; see the notes after them.", "values": {"magnetic_order": "antiferromagnetic", "kind_of_order_is_decided_in_this_method": false, "net_moment_μB_per_formula_unit": 0.0, "site_moments_μB": {"Mn": [4.43, -4.43]}, "list_of_orders": [{"order": "spins opposed in all of the Mn–Mn pairs at 5.70 Å and none at 6.73 Å", "energy_meV_per_magnetic_atom": -0.4}, {"order": "spins opposed in half of the Mn–Mn pairs at 5.70 Å and none at 6.73 Å", "energy_meV_per_magnetic_atom": -0.4}, {"order": "spins opposed in none of the Mn–Mn pairs at 5.70 Å and half at 6.73 Å", "energy_meV_per_magnetic_atom": -0.4}, {"order": "spins opposed in all of the Mn–Mn pairs at 5.70 Å and half at 6.73 Å", "energy_meV_per_magnetic_atom": -0.4}, {"order": "the ground state's order (spins opposed in all of the Mn–Mn pairs at 5.70 Å and all at 6.73 Å)", "energy_meV_per_magnetic_atom": -0.3}, {"order": "parallel spins", "energy_meV_per_magnetic_atom": 0}]}, "structure": {"cell": {"a": 9.245, "b": 12.42, "c": 10.101, "beta": 112.07}, "sites": [["Ca", "4a", 0, 0, 0], ["Mn", "4e", 0, 0.321, 0.25], ["In", "4e", 0, 0.6548, 0.25], ["Br", "4e", 0, 0.9044, 0.25], ["Br", "8f", 0.1306, 0.2076, 0.1211], ["Br", "8f", 0.1822, 0.4313, 0.4545]], "relaxed_in": "r²SCAN+U+rVV10 (U = 1.7 eV on Mn)", "starting_structure": "a calculated one from the Alexandria database"}, "ground_state": {"method": "r²SCAN+U+rVV10", "program": "dft", "energy_above_hull_meV_per_atom": 63}, "notes_on_the_results": {"notes": ["By their coarse meshes of k-points, the list's energies can be several meV off.", "The lowest orders that were compared lie within 1 meV per magnetic atom of each other, so in this method the crystal would order only below about 10 K, if at all, unless other pairs of spins couple more strongly.", "The magnetic order is undecided, since the lowest states are too close to rank with confidence. One of them has a net moment of 5.0 μB per formula unit, and the values are for another. Spins are opposed in all of the Mn–Mn pairs at 5.70 Å and in all at 6.73 Å. The spins form alternating (001) layers, 4.7 Å apart.", "This is the lowest state found from nine collinear starts. The list's distances and energies, per Mn, are from rougher runs with fewer k-points, on the structure relaxed from parallel spins. With the full k-points, and relaxed only where that promised a gain, this state lies 0.3 meV per Mn below parallel spins. Relaxing this order promised next to no gain, so its structure is the one to which the parallel start relaxed. The order that is lowest in the list has no final run to set against this one, so the pattern of the opposed spins is in doubt. The gap depends on the order: in r²SCAN+U+rVV10 and on the same k-points, another state, with a net moment of 5.0 μB per formula unit, has a gap that is 0.06 eV narrower. The list leaves out further states, from −0.4 up."]}}